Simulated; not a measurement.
{"formula": "Ba3Y2MoO9", "space_group": "C2/c", "property": "spin–orbit splittings at the band edges", "method": {"name": "r²SCAN with spin–orbit coupling", "program": "dft", "known_error": "In our tests on 11 semiconductors with no atom heavier than tellurium, r²SCAN's split-off energies were typically 5% under the measured ones (in Carrier and Wei, arXiv:cond-mat/0403409), while its gaps are usually too narrow, and its spin splittings have had only one test against measurement (Sakano et al., arXiv:1205.3005)."}, "notes": ["The bands, and so the gap, were made self-consistent with spin–orbit coupling, with no atom moved.", "The crystal has an inversion, which with time reversal keeps every level twofold, so no band's spins are split.", "Coordinates of k are in the reciprocal axes of the conventional cell.", "The remaining notes are on the crystal's structure and ground state.", "The gap in r²SCAN is typically 20 to 30% too narrow, by our tests."], "values": {"r²SCAN_gap_without_the_coupling_eV": 2.43, "r²SCAN_gap_with_the_coupling_eV": 2.43, "valence_top_at": "near k = (0.99, 0.07, 0.02)", "conduction_bottom_at": "zone-boundary point k = (0.5, 0.5, 0)", "valence_spin_splitting_meV": 0, "valence_spin_splitting_coefficient_α_eV_Å": 0, "conduction_spin_splitting_meV": 0, "conduction_spin_splitting_coefficient_α_eV_Å": 0}, "structure": {"cell": {"a": 10.475, "b": 5.981, "c": 14.75, "beta": 90.59}, "sites": [["Ba", "4e", 0, 0.0021, 0.25], ["Ba", "8f", 0.1657, 0.4988, 0.4132], ["Y", "8f", 0.1677, 0.4979, 0.6669], ["Mo", "4a", 0, 0, 0], ["O", "4e", 0, 0.4862, 0.25], ["O", "8f", 0.065, 0.2598, 0.5623], ["O", "8f", 0.0895, 0.1951, 0.0837], ["O", "8f", 0.1494, 0.0023, 0.4239], ["O", "8f", 0.23, 0.1955, 0.7338]], "relaxed_in": "r²SCAN", "starting_structure": "a guess, made by putting other elements into another crystal's structure, and relaxing or resizing it with learned potentials"}, "ground_state": {"method": "r²SCAN", "program": "dft", "energy_above_hull_meV_per_atom": 0, "magnetic_order": "none"}, "notes_on_the_results": {"notes": ["Without the coupling, neither edge is a threefold level that lies clear of the other bands, so no split-off energy is given."]}, "run_times": {"this_property": ["r²SCAN+SOC single point with band energies (30 atoms, 24 k-points, with a search for the band edges over many further k-points): 43 s on 16 vCPUs (AMD EPYC)."]}}